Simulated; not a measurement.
{"formula": "Mg5PtAu4", "space_group": "P4/mmm", "property": "Mössbauer parameters", "of": {"nucleus": "197Au"}, "method": {"name": "r²SCAN", "program": "dft", "known_error": "Those of linear gold(I) were 11 to 38% too small, and those of square-planar gold(III) up to 1.9 mm/s off, most of all where the measured one is near zero."}, "notes": ["Spin–orbit coupling is left out, which can move the gradients at and beside Pt and Au. In our tests it moved some heavy elements' by next to nothing, and Bi's in Bi₂Se₃ by over half.", "The line was fitted to shifts from −1.47 to +2.45 mm/s, so one outside that range may be further off."], "caution": "Some of these results are doubtful; see the notes after them.", "values": {"sites": {"Au1": {"isomer_shift_mm_per_s": null, "quadrupole_splitting_mm_per_s": 0.29, "Vzz_1e21_V_per_m2": 2.74, "asymmetry": 0, "Vzz_axis": "along c"}, "Au2": {"isomer_shift_mm_per_s": null, "quadrupole_splitting_mm_per_s": -0.22, "Vzz_1e21_V_per_m2": -2.06, "asymmetry": 0, "Vzz_axis": "along c"}}}, "structure": {"cell": {"a": 3.225, "c": 16.425}, "sites": [["Mg", "1a", 0, 0, 0], ["Mg", "2g", 0, 0, 0.2039], ["Mg", "2g", 0, 0, 0.4076], ["Pt", "1d", 0.5, 0.5, 0.5], ["Au", "2h", 0.5, 0.5, 0.1018], ["Au", "2h", 0.5, 0.5, 0.3056]], "relaxed_in": "r²SCAN", "starting_structure": "a calculated one from the Alexandria database"}, "ground_state": {"method": "r²SCAN", "program": "dft", "energy_above_hull_meV_per_atom": 6, "magnetic_order": "none"}, "notes_on_the_results": {"notes": ["The parameters are for atoms at rest. Velocities are for the γ ray of 77.3 keV. The splitting has the sign of eQVzz, for the ground level's tabulated quadrupole moment Q of +547 mb (Stone, IAEA, INDC(NDS)-0833, 2021). A site's number counts its element's sites in the structure's order.", "At Au1 the isomer shift comes out as +4.35 mm/s.", "At Au1, a coarser mesh of k-points changes the quadrupole splitting by 0.02 mm/s.", "At Au2 the isomer shift comes out as +4.27 mm/s.", "At Au2, a coarser mesh of k-points changes the quadrupole splitting by 0.02 mm/s.", "By Löwdin's projections in the DFT code, Au1's d orbitals hold 9.83 electrons, and dxy + dx²−y² − (dxz + dyz)/2 − dz² is 0.00, with z along the axis of Vzz; Au2's d orbitals hold 9.83 electrons, and dxy + dx²−y² − (dxz + dyz)/2 − dz² is 0.00, with z along the axis of Vzz. These counts move charge from anions to cations, so they compare only between sites with like neighbours, and to about 0.03 electron. A positive imbalance makes Vzz more positive, but uneven p orbitals, which aren't counted, often outweigh it.", "The isomer shift is against a source in Pt, from the density at the nucleus by a straight line that is fitted to the measured shifts of 12 sites. It misses those by nearly a fifth of their range, so the shift isn't given as a value."]}, "run_times": {"this_property": ["r²SCAN single point with electric field gradients (10 atoms, 2,352 k-points): 65 s on 4 vCPUs (Intel Xeon).", "r²SCAN single point with electric field gradients on a coarser k-mesh as a check (10 atoms, 1,176 k-points): 36 s on 4 vCPUs (Intel Xeon).", "r²SCAN single point (10 atoms, 484 k-points): 20 s on 4 vCPUs (AMD EPYC).", "Together these used 8.1 vCPU-minutes."]}}